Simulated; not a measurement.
{"formula": "Ni5ZnB2", "space_group": "Immm", "property": "electric field gradients and quadrupole couplings", "method": {"name": "r²SCAN", "program": "our DFT code", "known_error": "In our tests on 74 crystals, 83 quadrupole couplings of various elements lay typically 10% from the measured ones, and within 25% four times in five, though small ones can be far off."}, "notes": ["The gradients are for atoms at rest. Vzz is the tensor's principal value of largest size. A coupling is the size of eQVzz/h, for the isotope's tabulated quadrupole moment Q (Stone, IAEA, INDC(NDS)-0833, 2021). A site's number counts its element's sites in the structure's order."], "caution": "Some of these results are doubtful; see the notes after them.", "values": {"sites": {"Ni1": {"Vzz_1e21_V_per_m2": -1.66, "asymmetry": 0.1, "isotope": "61Ni", "quadrupole_coupling_size_MHz": 6.51, "highest_NQR_line_MHz": 3.26}, "Ni2": {"Vzz_1e21_V_per_m2": -2.42, "asymmetry": 0.07, "isotope": "61Ni", "quadrupole_coupling_size_MHz": 9.49, "highest_NQR_line_MHz": 4.75}, "Zn": {"Vzz_1e21_V_per_m2": 3.72, "asymmetry": 0.96, "isotope": "67Zn", "quadrupole_coupling_size_MHz": 11.0, "highest_NQR_line_MHz": 2.92}, "B": {"Vzz_1e21_V_per_m2": -0.3, "asymmetry": 0.33, "Vzz_axis": "along c (towards a neighbouring Ni)", "isotope": "11B", "quadrupole_coupling_size_MHz": 0.294, "highest_NQR_line_MHz": 0.15}}}, "structure": {"cell": {"a": 3.101, "b": 5.045, "c": 10.172}, "sites": [["Ni", "2a", 0, 0, 0], ["Ni", "8l", 0, 0.2577, 0.3475], ["Zn", "2d", 0.5, 0, 0.5], ["B", "4i", 0, 0, 0.1976]], "relaxed_in": "r²SCAN", "starting_structure": "a calculated one from the Alexandria database"}, "ground_state": {"method": "r²SCAN", "program": "our DFT code", "energy_above_hull_meV_per_atom": 52, "magnetic_order": "none"}, "notes_on_the_results": {"notes": ["By Löwdin's projections, B's p orbital along the axis of Vzz holds 0.99 electrons, and the two across it 0.92 each on average. These counts move charge from anions to cations, so they compare only between sites with like neighbours, and to about 0.03 electron. In our tests an imbalance of under 0.2 electron followed the gradient poorly.", "The gradient at Ni1 and Ni2 is less sure than the known error says. In our repeats of gradients over 0.3 × 10²¹ V/m² that passed our other checks, our DFT code's and VASP's sizes differed by over a quarter at 17 of 48 sites of Ni and 12 of 44 of Ir, against 4% of all others.", "At Ni1, Ni2 and Zn, a coarser mesh of k-points may change the gradient by up to a quarter, or by 0.04 × 10²¹ V/m² where it is small.", "Where the asymmetry is near 1, Vzz's sign and axis say little."]}, "run_times": {"this_property": ["Our DFT code, r²SCAN single point with electric field gradients, 2 runs (8 atoms): 15 s (2,560 k-points) and 36 s (5,184 k-points) on 16 vCPUs (AMD EPYC).", "Our DFT code, r²SCAN single point (8 atoms, 1,080 k-points): 38 s on 4 vCPUs (AMD EPYC).", "Together these used 16 vCPU-minutes."]}}